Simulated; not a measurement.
{"formula": "RuRhAl2", "space_group": "P4/mmm", "property": "relaxed structure and formation energy", "method": {"name": "r²SCAN", "program": "dft", "known_error": "On alloys and other crystals with few anions or none in our tests, it missed measured formation enthalpies by 0.05 eV per atom and volumes by 1.5% on average. Its competing phases and elements may have used any of our builds. Put on one zero, their energies agreed within 0.13 meV per atom in nine of ten, but about one magnetic run in fifty ended in another state."}, "notes": ["A learned potential took the relaxation's first steps, and DFT finished it. No distortion of lower symmetry was looked for, except any that an order of spins or orbitals brings, so the crystal may be unstable against one.", "The hull is built from a list of measured and predicted phases of these elements, in the same method. Most of those were relaxed by a learned potential and then loosely by DFT, which in a few left the potential's cell as it was.", "In our tests the cohesive energies of 22 transition metals missed by 0.4 eV per atom on average, and a compound carries its elements' errors in proportion.", "The states at the Fermi level are averaged over about 0.1 eV.", "The formation energy is relative to hcp Ru, fcc Rh and fcc Al."], "structure": {"cell": {"a": 2.977, "c": 5.961}, "sites": [["Ru", "1a", 0, 0, 0], ["Rh", "1b", 0, 0, 0.5], ["Al", "2h", 0.5, 0.5, 0.2438]], "relaxed_in": "r²SCAN", "before_relaxation": {"source": "a calculated one from the Open Quantum Materials Database", "space_group": "P4/mmm", "cell": {"a": 3.004, "c": 6.015}, "sites": [["Ru", "1a", 0, 0, 0], ["Rh", "1b", 0, 0, 0.5], ["Al", "2h", 0.5, 0.5, 0.2438]]}}, "values": {"formation_energy_eV_per_atom": -0.977, "energy_above_hull_meV_per_atom": 17, "cohesive_energy_eV_per_atom": 5.71, "band_gap_eV": 0.0, "states_at_fermi_level_per_eV_per_atom": 0.36, "unenhanced_sommerfeld_coefficient_mJ_per_K2_per_mol_of_atoms": 0.85, "density_g_per_cm3": 8.11, "volume_Å3_per_atom": 13.21, "magnetic_order": "none", "dimensions_of_bonding": 3, "is_polar": false, "nearest_neighbours_Å": {"Ru–Al": 2.56, "Rh–Al": 2.6}, "neighbours": {"Ru": "8 Al at 2.56 Å, 4 Ru at 2.98 Å and 2 Rh at 2.98 Å", "Rh": "8 Al at 2.60 Å, 4 Rh at 2.98 Å and 2 Ru at 2.98 Å", "Al": "4 Ru at 2.56 Å, 4 Rh at 2.60 Å and 6 Al (1 at 2.91, 4 at 2.98 and 1 at 3.05 Å)"}, "lowest_mixture_of_other_formulas": [{"formula": "Ru2RhAl3", "space_group": "Cmmm", "share_of_atoms": 0.6, "formation_energy_eV_per_atom": -0.893, "structure_is_by_analogy": true}, {"formula": "RuRh3Al4", "space_group": "Pmmm", "share_of_atoms": 0.4, "formation_energy_eV_per_atom": -1.1, "structure_is_from": "Alexandria"}], "energy_above_that_mixture_meV_per_atom": -1}, "notes_on_the_results": {"notes": ["The crystal lies 17 meV per atom above another structure of this formula, one from the Materials Project in space group Fm-3m. That structure has a formation energy of −0.995 eV per atom and 13.2 Å³ per atom, and is listed with 4 atoms in its primitive cell. On its own mesh of k-points, that structure's gap is zero in r²SCAN.", "No lower state came from starting with parallel spins."]}, "run_times": {"relaxation_and_ground_state": ["The learned potential PET-MAD, first guess at the structure, which DFT may not use (4 atoms): 11 s on 4 vCPUs (Intel Xeon).", "r²SCAN single point, 4 runs (4 atoms): from 8 s (576 k-points, light settings) to 12 s (576 k-points, spin-polarised, light settings) on 4 vCPUs (Intel Xeon), summing to 38 s.", "r²SCAN relaxation (4 atoms, 810 k-points, 5 steps): 15 s on 4 vCPUs (Intel Xeon).", "r²SCAN relaxation (4 atoms, 3,872 k-points, 5 steps): 11 s on 16 vCPUs (Intel Xeon).", "r²SCAN single point with band energies (4 atoms, 800 k-points, bands at 364 k-points): 14 s on 4 vCPUs (Intel Xeon).", "Together these used 8.1 vCPU-minutes."]}}